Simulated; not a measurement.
{"formula": "BaSrTi2O6", "space_group": "I4mm", "property": "shifts of the vibrations at Γ with pressure", "method": {"name": "harmonic modes at Γ, from force constants by perturbation theory in r²SCAN, in cells with 2% less and more volume, with the shape and atoms relaxed", "program": "The DFT code, with our own scripts for the modes and their slopes", "known_error": "In our tests on 14 insulators without moments, half of 62 measured slopes, all under 10 cm⁻¹ per GPa, were met within 0.4, and nine in ten within 1.1."}, "notes": ["A Grüneisen parameter is −d ln ν/d ln V, and a slope is that times the frequency over the bulk modulus, both at zero pressure and 0 K.", "A line whose frequency is imaginary or zero is given no shift.", "In our tests, two codes' Grüneisen parameters differed by up to 0.15 for lines above 170 cm⁻¹, and mostly by up to 0.4 for those from 90 to 150, and none under 90 was compared. For a line near 90 cm⁻¹ that pressure softens fast, they were −5.9 and −4.4.", "Polar modes are taken at their transverse frequencies.", "A negative frequency is an imaginary one.", "The remaining notes are on the crystal's structure and ground state.", "The gap in r²SCAN is typically 20 to 30% too narrow, by our tests."], "caution": "Some of these results are doubtful; see the notes after them.", "structure": {"cell": {"a": 5.574, "c": 8.021}, "sites": [["Ba", "2a", 0, 0, 0], ["Sr", "2a", 0, 0, 0.4944], ["Ti", "4b", 0, 0.5, 0.2428], ["O", "4b", 0, 0.5, 0.0125], ["O", "8c", 0.2489, 0.2489, 0.2593]], "relaxed_in": "r²SCAN", "starting_structure": "an ordered model of a disordered alloy, made by putting other elements into a structure from the Materials Project or the Crystallography Open Database and relaxing it with the learned potential PET-OMat"}, "values": {"highest_mode_slope_cm-1_per_GPa": null, "highest_mode_gruneisen_parameter": null, "least_gruneisen_parameter_of_modes_from_50_cm-1": null, "modes": [{"frequency_cm-1": -93, "symmetry": "E", "allowed_in": "Raman and infrared", "gruneisen_parameter": null, "slope_cm-1_per_GPa": null, "kinetic_energy_and_motion": "O 59%, Ti 38%; stretches Ti–O"}, {"frequency_cm-1": 111, "symmetry": "E", "allowed_in": "Raman and infrared", "gruneisen_parameter": null, "slope_cm-1_per_GPa": null, "kinetic_energy_and_motion": "O 99%"}, {"frequency_cm-1": 112, "symmetry": "B2", "allowed_in": "Raman", "gruneisen_parameter": null, "slope_cm-1_per_GPa": null, "kinetic_energy_and_motion": "O 100%"}, {"frequency_cm-1": 119, "symmetry": "A1", "allowed_in": "Raman and infrared", "gruneisen_parameter": null, "slope_cm-1_per_GPa": null, "kinetic_energy_and_motion": "Sr 77%"}, {"frequency_cm-1": 132, "symmetry": "E", "allowed_in": "Raman and infrared", "gruneisen_parameter": null, "slope_cm-1_per_GPa": null, "kinetic_energy_and_motion": "Sr 74%, Ba 16%"}, {"frequency_cm-1": 166, "symmetry": "A1", "allowed_in": "Raman and infrared", "gruneisen_parameter": null, "slope_cm-1_per_GPa": null, "kinetic_energy_and_motion": "Ba 54%, O 31%"}, {"frequency_cm-1": 172, "symmetry": "E", "allowed_in": "Raman and infrared", "gruneisen_parameter": null, "slope_cm-1_per_GPa": null, "kinetic_energy_and_motion": "Ba 51%, Ti 28%, O 20%"}, {"frequency_cm-1": 291, "symmetry": "B2", "allowed_in": "Raman", "gruneisen_parameter": null, "slope_cm-1_per_GPa": null, "kinetic_energy_and_motion": "O 100%"}, {"frequency_cm-1": 295, "symmetry": "E", "allowed_in": "Raman and infrared", "gruneisen_parameter": null, "slope_cm-1_per_GPa": null, "kinetic_energy_and_motion": "O 100%"}, {"frequency_cm-1": 296, "symmetry": "A1", "allowed_in": "Raman and infrared", "gruneisen_parameter": null, "slope_cm-1_per_GPa": null, "kinetic_energy_and_motion": "Ti 60%, O 38%; stretches Ti–O"}, {"frequency_cm-1": 301, "symmetry": "B1", "allowed_in": "Raman", "gruneisen_parameter": null, "slope_cm-1_per_GPa": null, "kinetic_energy_and_motion": "Ti 61%, O 39%; stretches Ti–O"}, {"frequency_cm-1": 414, "symmetry": "E", "allowed_in": "Raman and infrared", "gruneisen_parameter": null, "slope_cm-1_per_GPa": null, "kinetic_energy_and_motion": "Ti 88%"}, {"frequency_cm-1": 418, "symmetry": "A2", "allowed_in": "neither Raman nor infrared", "gruneisen_parameter": null, "slope_cm-1_per_GPa": null, "kinetic_energy_and_motion": "O 100%; stretches Ti–O"}, {"frequency_cm-1": 435, "symmetry": "E", "allowed_in": "Raman and infrared", "gruneisen_parameter": null, "slope_cm-1_per_GPa": null, "kinetic_energy_and_motion": "O 88%"}, {"frequency_cm-1": 445, "symmetry": "A1", "allowed_in": "Raman and infrared", "gruneisen_parameter": null, "slope_cm-1_per_GPa": null, "kinetic_energy_and_motion": "O 100%"}, {"frequency_cm-1": 498, "symmetry": "E", "allowed_in": "Raman and infrared", "gruneisen_parameter": null, "slope_cm-1_per_GPa": null, "kinetic_energy_and_motion": "O 99%; stretches Ti–O"}, {"frequency_cm-1": 540, "symmetry": "A1", "allowed_in": "Raman and infrared", "gruneisen_parameter": null, "slope_cm-1_per_GPa": null, "kinetic_energy_and_motion": "O 99%; stretches Ti–O"}, {"frequency_cm-1": 566, "symmetry": "B1", "allowed_in": "Raman", "gruneisen_parameter": null, "slope_cm-1_per_GPa": null, "kinetic_energy_and_motion": "O 63%, Ti 37%; stretches Ti–O"}, {"frequency_cm-1": 803, "symmetry": "B1", "allowed_in": "Raman", "gruneisen_parameter": null, "slope_cm-1_per_GPa": null, "kinetic_energy_and_motion": "O 98%; stretches Ti–O"}], "bulk_modulus_GPa": 134, "percent_change_of_axes_for_1_percent_of_volume": {"a": 0.17, "c": 0.66}}, "ground_state": {"method": "r²SCAN", "program": "dft", "energy_above_hull_meV_per_atom": 10, "magnetic_order": "none"}, "notes_on_the_results": {"notes": ["An imaginary frequency means that in r²SCAN the crystal would distort along that vibration. Moving the atoms along the vibration at 93i cm⁻¹ would lower the space group to Cm, or further, depending on how its components are combined.", "No shift counts as a value, since the structure is unstable as calculated.", "Its harmonic spectrum, by frozen waves, has a mode of 92i cm⁻¹ at Γ, so the crystal may distort at 0 K, and all of this is for the undistorted structure."]}, "run_times": {"this_property": ["r²SCAN relaxation in a fixed cell, 7 runs (10 atoms, 7×7×7 k-mesh): from 7 s (1 step) to 11 s (5 steps) on 16 vCPUs (AMD EPYC), summing to 61 s.", "r²SCAN DFPT Γ-point phonons with their ground state, 3 runs (10 atoms, 5×5×5 k-mesh): 13 to 18 s each on 16 vCPUs (AMD EPYC), summing to 45 s.", "Together these used 28 vCPU-minutes."]}}